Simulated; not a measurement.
{"formula": "C14H14Cl2CuN2O2", "space_group": "P-1", "property": "band gap", "method": {"name": "HSE06, without phonons or spin–orbit coupling", "program": "dft", "known_error": "In our tests on nine magnetic oxides of copper, HSE06's gap was always wider than the measured one, by 1.4 eV on average."}, "notes": ["The least direct gap is taken within one spin.", "Excitations within a partly filled d shell can absorb light far below this gap.", "Coordinates of k are in the reciprocal axes of the conventional cell.", "The remaining notes are on the crystal's structure and ground state.", "r²SCAN binds monovalent Cu in oxides too weakly against divalent Cu and the metal, by about 0.1 eV for each Cu atom in our test against measurement. So it makes Cu₂O unstable against CuO and Cu, though the real one is stable. r²SCAN binds monovalent Cu in halides too weakly against divalent Cu and the metal, by 0.3 to 0.5 eV for each Cu atom in our tests against measurement. So it makes the real CuCl, CuBr and CuI unstable, and halides with less Cu too stable.", "r²SCAN+rVV10 can choose the wrong magnetic order, or give one to a crystal that really has none."], "caution": "The crystal's structure or ground state is in some doubt; see the notes after the results.", "values": {"band_gap_eV": 3.26, "gap_type": "indirect", "valence_top_at": "zone-boundary point k = (0.5, 0, 0)", "conduction_bottom_at": "zone-boundary point k = (0, 0.5, 0)", "least_direct_gap_eV": 3.32, "least_direct_gap_at": "zone-boundary point k = (0, 0.5, 0)", "sizes_of_the_largest_moments_within_atomic_spheres_μB": {"Cu": 0.69}}, "structure": {"cell": {"a": 7.315, "b": 7.236, "c": 7.883, "alpha": 99.33, "beta": 108.28, "gamma": 109.48}, "sites": [["N", "2i", 0.1875, 0.1472, 0.8888], ["H", "2i", 0.1746, 0.6344, 0.4545], ["H", "2i", 0.1601, 0.3322, 0.5213], ["H", "2i", 0.1761, 0.8319, 0.6166], ["H", "2i", 0.3033, 0.6687, 0.0512], ["H", "2i", 0.3993, 0.8754, 0.5544], ["H", "2i", 0.4512, 0.1507, 0.0869], ["H", "2i", 0.4514, 0.5719, 0.337], ["Cu", "1a", 0, 0, 0], ["C", "2i", 0.1045, 0.1973, 0.7341], ["C", "2i", 0.1293, 0.8666, 0.3414], ["C", "2i", 0.228, 0.8014, 0.5033], ["C", "2i", 0.2302, 0.2979, 0.6486], ["C", "2i", 0.394, 0.1946, 0.9619], ["C", "2i", 0.4455, 0.3474, 0.7248], ["C", "2i", 0.4706, 0.7049, 0.1161], ["O", "2i", 0.2328, 0.9687, 0.2677], ["Cl", "2i", 0.0299, 0.3122, 0.1711]], "relaxed_in": "r²SCAN+rVV10", "starting_structure": "a measured one from the Crystallography Open Database"}, "ground_state": {"method": "r²SCAN+rVV10", "program": "dft", "energy_above_hull_meV_per_atom": 233, "band_gap_eV": 1.52, "magnetic_order": "ferromagnetic", "kind_of_order_is_decided_in_this_method": false}, "notes_on_the_results": {"notes": ["Both edges belong to the majority spin.", "The remaining notes are on the crystal's structure and ground state.", "Its volume ends 6% smaller than in the measured structure from which it began. The calculation leaves out thermal and zero-point expansion.", "The magnetic order is undecided, since the lowest states are too close to rank with confidence. The spins lie 7.2 Å or more apart and hardly couple, so they would be paramagnetic at all but the lowest temperatures."]}, "run_times": {"this_property": ["HSE06 single point with band energies (35 atoms, 3×3×3 k-mesh, bands at 7 k-points, spin-polarised): 33 s on 16 vCPUs (AMD EPYC)."]}}